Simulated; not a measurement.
{"molecule": "LaO", "what": "How lanthanum monoxide ionises, takes up an electron and breaks into ions, in the gas", "formula": "LaO", "about": "Each species is calculated as one molecule in vacuum, in its lowest form found. Molecules are chosen to fill series, and some have never been made.", "series": ["The ions of MO, in the gas", "Ions by the loss of O from MO, in the gas"], "method": {"program": "PySCF 2.15.1, with density fitting. Our own code converges most of its orbitals, by direct minimisation, moves the atoms, and does some of its sums in a faster order.", "structures": "Relaxed in ωB97X-D3(BJ) and def2-TZVP (def2-SVP on C and H past 12 atoms), with core potentials beyond Kr, and with diffuse s and p functions for an anion. Differences of its forces gave the harmonic vibrations. Hirshfeld's charges and spins rest on spherical, spin-restricted Hartree–Fock atoms in their ground configurations, with fractional fillings.", "search": "A neutral's shapes, conformers and spins were searched with the learned potential OrbMol-v2, and then with DFT. Each ion was relaxed in its likely spins, first in def2-SVP, from the neutral's structure, from forms that the potential proposed and, with up to 8 atoms, from stretched and bent ones. It's the lowest form that any start reached, even if its bonds changed. Other isomers weren't searched for, and may lie lower.", "energies": "Differences of single points on those structures, with all electrons and scalar relativity (X2C), in x2c-TZVPPall with diffuse s, p and d functions (on H, x2c-TZVPall with a diffuse s). Each electronic state is the lowest found in ωB97X-D3(BJ), and the other methods start from it. Open shells are unrestricted, and so is a singlet where that was found to lower it. The main method is ωB97M-V, whose VV10 term is added after convergence, and B2GP-PLYP is a double hybrid. Each species has the spin that is lowest in ωB97M-V, unless all three other functionals put another lower. PBE0, and r²SCAN more so, tend to spread a hole or an extra electron too widely, which makes such ions too stable. An anion counts only if it holds its electron, in ωB97M-V and at its own structure, since the energy of one that doesn't depends on the basis.", "CCSD(T)": "On BHandHLYP's determinant of the same state, in x2c-QZVPPall with diffuse s to f functions (on H, x2c-TZVPPall with diffuse s and p). The empty orbitals are cut to the natural ones with fillings over about 10⁻⁴, and MP2 adds the rest. The valence is correlated, with the outer core of groups 1 to 12 and the filled d shell of groups 13 and 14. It isn't extrapolated to a complete basis.", "shared_terms": "Every method's value includes the same spin–orbit shift, from two-component X2C with Boettger's screening, in a split-valence basis, with 30% exact and 70% non-collinear Slater exchange, whose spin part is scaled where a transition metal's spin would otherwise change. In tests that scaling itself lowered a state by up to 0.14 eV (2% of an ionisation energy), and which states had it isn't recorded. The shift can also miss much of a degenerate level's lowering, which matters most in small radicals of heavy metals. Adiabatic values and thresholds are for 0 K, with the same unscaled zero-point energies. Vertical ones have none. An affinity is positive where the anion lies below the neutral."}, "checks_against_measurements": ["On 24 measured vertical ionisation energies of transition metals' compounds (d⁰ and d¹⁰ halides and oxides, metallocenes and two carbonyls), ωB97M-V is off by a mean of 0.22 eV (2.3%), which passes the limit of 5% that was set beforehand, as do its trends. It had no case like this one, so this counts as unchecked.", "On 23 measured adiabatic ionisation energies of transition metals' compounds (small oxides, carbonyls, Cp compounds and three monofluorides), ωB97M-V is off by a mean of 0.22 eV (2.9%), which passes the limit of 5% that was set beforehand, as do its trends. It had no case like this one, so this counts as unchecked.", "On 36 measured adiabatic electron affinities of transition metals' compounds (mostly oxides and carbonyls, with only two halides), ωB97M-V is off by a mean of 0.20 eV (9.8%), which passes the limit of 12% that was set beforehand, as do its trends. It had no case like this one, so this counts as unchecked.", "On 14 measured vertical detachment energies (two thirds of them of metal halides' closed-shell anions), ωB97M-V is off by a mean of 0.13 eV (2.7%), but that is too few to judge. It gave no value for 1 more. Its mean signed error is -2.0%, and its largest is 0.22 eV. Its differences between related molecules are 17% off, and 5 of the 5 that are clearly not zero have the right sign. The other methods' mean errors are PBE0-D3(BJ) 11.1% on 14, r²SCAN-D4 15.0% on 14, B2GP-PLYP-D3(BJ) 5.4% on 14, CCSD(T) 1.2% on 14.", "On 16 measured thresholds of dissociative ionisation (of halomethanes, three hydrides and three carbonyls), ωB97M-V is off by a mean of 0.25 eV (2.1%), which passes the limit of 3% that was set beforehand, as do its trends. It had no case like this one, so this counts as unchecked.", "Vertical affinities and the other thresholds have no check of their own."], "check_of_the_search": "120 of these molecules, of up to 25 atoms, were drawn at random and calculated again from other starts, with twice the search. Of 63 main-group ones, 59 kept their ionisation energies and adiabatic affinity within 0.05 eV (about 0.5% of an ionisation energy), and in 1 a value changed by over 0.2 eV or only one search found the ion. Of 57 with a transition metal, 54 kept their ionisation energies and adiabatic affinity within 0.05 eV (about 0.5% of an ionisation energy), and in none a value changed by over 0.2 eV or only one search found the ion.", "check_in_a_second_code": "Psi4 1.11 repeated ωB97M-V's single points for 56 small molecules drawn at random, from its own first guess and with no search for the electronic state. Of 99 adiabatic ionisation energies and affinities, 88 agree within 0.02 eV (about 0.2% of an ionisation energy, or 1% of an affinity), and 9 differ by over 0.1 eV. In 8 of those Psi4's total energies are the higher, as they would be if it stopped in a higher state. The median difference is 0.3 meV. ", "doubts": ["One determinant may give only part of the spin–orbit lowering of the free La, so thresholds that produce it may be too high.", "One determinant may give only part of the spin–orbit lowering of the free La⁺, so thresholds that produce it may be too high.", "One determinant may give only part of the spin–orbit lowering of the free La⁻, so thresholds that produce it may be too high.", "Some of these results are doubtful; see the notes after them."], "ionisation": {"vertical_ionisation_energy": {"eV": {"ωB97M-V": 5.27, "PBE0-D3(BJ)": 5.43, "r²SCAN-D4": 5.35, "B2GP-PLYP-D3(BJ)": 5.38, "CCSD(T)": 5.37}, "agreement": "They agree on its sign, and span 0.16 eV (3% of ωB97M-V's).", "of_which_eV": {"spin–orbit": 0.0}}, "adiabatic_ionisation_energy": {"eV": {"ωB97M-V": 5.11, "PBE0-D3(BJ)": 5.28, "r²SCAN-D4": 5.22, "B2GP-PLYP-D3(BJ)": 5.29, "CCSD(T)": 5.24}, "agreement": "They agree on its sign, and span 0.18 eV (4% of ωB97M-V's).", "of_which_eV": {"zero-point": 0.0, "spin–orbit": -0.01}}, "the_ion's_relaxation_from_the_neutral's_structure_in_ωB97M-V_eV": -0.14, "the_orbital_that_is_emptied_in_ωB97M-V": {"percent_on": {"La 6s": 85, "beyond the free atoms' filled and partly filled shells": 12}, "rms_radius_Å": 2.5, "without_that_electron_it_is_a": "singlet"}}, "attachment": {"vertical_electron_affinity": {"eV": {"ωB97M-V": 1.02, "PBE0-D3(BJ)": 0.95, "r²SCAN-D4": 0.83, "B2GP-PLYP-D3(BJ)": 0.95, "CCSD(T)": 1.05}, "agreement": "They agree on its sign, and span 0.22 eV (22% of ωB97M-V's).", "of_which_eV": {"spin–orbit": 0.0}}, "adiabatic_electron_affinity": {"eV": {"ωB97M-V": 0.97, "PBE0-D3(BJ)": 0.89, "r²SCAN-D4": 0.79, "B2GP-PLYP-D3(BJ)": 0.94, "CCSD(T)": 1.02}, "agreement": "They agree on its sign, and span 0.23 eV (24% of ωB97M-V's).", "of_which_eV": {"zero-point": 0.0, "spin–orbit": 0.01}}, "anion's_vertical_detachment_energy": {"eV": {"ωB97M-V": 1.07, "PBE0-D3(BJ)": 0.99, "r²SCAN-D4": 0.87, "B2GP-PLYP-D3(BJ)": 1.0, "CCSD(T)": 1.1}, "agreement": "They agree on its sign, and span 0.23 eV (21% of ωB97M-V's).", "of_which_eV": {"spin–orbit": 0.0}}, "the_extra_electron's_orbital_in_the_relaxed_anion_in_ωB97M-V": {"percent_on": {"La 6s": 82, "beyond the free atoms' filled and partly filled shells": 15}, "rms_radius_Å": 3.1, "without_that_electron_it_is_a": "doublet"}}, "breaking": {"a_threshold_is": "The least energy that an electron has to bring, for two parts at rest in their lowest forms. An ion can appear later than that, since no barrier or rate of breaking is calculated, and attachment happens only at the molecule's resonances, which aren't calculated either. A negative threshold means that the step gives out energy. To break a bond into neutrals or an ion pair, an electron usually has to excite the molecule first, which can take several eV more than the energy given. Only the breaks that are listed were calculated, and another, such as one within a ligand or the loss of H2 or HX, may need less.", "breaks": [{"parts": [{"species": "La", "name": "lanthanum atom", "spins": {"La": "doublet", "La⁺": "triplet", "La⁻": "triplet"}, "in_ωB97M-V_eV": {"adiabatic ionisation energy": 5.5, "adiabatic electron affinity": 0.22}}, {"species": "O", "name": "oxygen atom", "spins": {"O": "triplet", "O⁺": "quartet", "O⁻": "doublet"}, "in_ωB97M-V_eV": {"adiabatic ionisation energy": 13.79, "adiabatic electron affinity": 1.47}}], "thresholds": [{"bond dissociation energy at 0 K": "LaO → La + O", "eV": {"ωB97M-V": 7.72, "PBE0-D3(BJ)": 7.67, "r²SCAN-D4": 7.77, "B2GP-PLYP-D3(BJ)": 7.85, "CCSD(T)": 7.92}, "agreement": "They agree on its sign, and span 0.25 eV (3% of ωB97M-V's).", "of_which_eV": {"zero-point": -0.05, "spin–orbit": -0.13}}, {"dissociative ionisation": "e⁻ + LaO → La⁺ + O + 2 e⁻", "eV": {"ωB97M-V": 13.22, "PBE0-D3(BJ)": 13.17, "r²SCAN-D4": 13.3, "B2GP-PLYP-D3(BJ)": 13.44, "CCSD(T)": 13.59}, "agreement": "They agree on its sign, and span 0.42 eV (3% of ωB97M-V's).", "of_which_eV": {"zero-point": -0.05, "spin–orbit": -0.05}, "dissociation_energy_of_LaO⁺_into_these_in_ωB97M-V_eV": 8.1}, {"dissociative ionisation": "e⁻ + LaO → La + O⁺ + 2 e⁻", "eV": {"ωB97M-V": 21.5, "PBE0-D3(BJ)": 21.5, "r²SCAN-D4": 21.46, "B2GP-PLYP-D3(BJ)": 21.49, "CCSD(T)": 21.42}, "agreement": "They agree on its sign, and span 0.08 eV (0% of ωB97M-V's).", "of_which_eV": {"zero-point": -0.05, "spin–orbit": -0.13}, "dissociation_energy_of_LaO⁺_into_these_in_ωB97M-V_eV": 16.39}, {"dissociative attachment": "e⁻ + LaO → La⁻ + O", "eV": {"ωB97M-V": 7.5, "PBE0-D3(BJ)": 7.26, "r²SCAN-D4": 7.35, "B2GP-PLYP-D3(BJ)": 7.56, "CCSD(T)": 7.52}, "agreement": "They agree on its sign, and span 0.30 eV (4% of ωB97M-V's).", "of_which_eV": {"zero-point": -0.05, "spin–orbit": -0.02}, "dissociation_energy_of_LaO⁻_into_these_in_ωB97M-V_eV": 8.47}, {"dissociative attachment": "e⁻ + LaO → La + O⁻", "eV": {"ωB97M-V": 6.25, "PBE0-D3(BJ)": 6.31, "r²SCAN-D4": 6.28, "B2GP-PLYP-D3(BJ)": 6.47, "CCSD(T)": 6.53}, "agreement": "They agree on its sign, and span 0.28 eV (4% of ωB97M-V's).", "of_which_eV": {"zero-point": -0.05, "spin–orbit": -0.13}, "dissociation_energy_of_LaO⁻_into_these_in_ωB97M-V_eV": 7.22}, {"ion pair": "e⁻ + LaO → La⁺ + O⁻ + e⁻", "eV": {"ωB97M-V": 11.75, "PBE0-D3(BJ)": 11.8, "r²SCAN-D4": 11.81, "B2GP-PLYP-D3(BJ)": 12.06, "CCSD(T)": 12.2}, "agreement": "They agree on its sign, and span 0.45 eV (4% of ωB97M-V's).", "of_which_eV": {"zero-point": -0.05, "spin–orbit": -0.05}}]}], "notes": ["In ωB97M-V the lowest dissociative ionisation here is e⁻ + LaO → La⁺ + O + 2 e⁻, at 13.22 eV. It's the lowest in the other methods too.", "In ωB97M-V the lowest dissociative attachment here is e⁻ + LaO → La + O⁻, at 6.25 eV. It's the lowest in the other methods too."]}, "structures": [{"species": "LaO", "spin": "doublet", "⟨S²⟩_in_ωB97M-V": 0.75, "starts_relaxed": {"by the learned potential": 8, "by DFT": 3}, "in_ωB97X-D3(BJ)": {"parts": [{"part": "La", "count": 1, "Hirshfeld_charge_e": 0.59, "Hirshfeld_spin": 1.0}, {"part": "O", "count": 1, "distances_Å": {"La–O": 1.899}, "Hirshfeld_charge_e": -0.59, "Hirshfeld_spin": 0.0}], "zero_point_energy_eV": 0.052, "harmonic_wavenumbers_cm⁻¹": "837", "atoms_Å": "La 0.000 0.000 0.000; O -1.882 -0.115 -0.231"}}, {"species": "LaO⁺", "spin": "singlet", "starts_relaxed": {"by DFT": 4}, "in_ωB97X-D3(BJ)": {"parts": [{"part": "La", "count": 1, "Hirshfeld_charge_e": 1.5}, {"part": "O", "count": 1, "distances_Å": {"La–O": 1.856}, "Hirshfeld_charge_e": -0.5}], "zero_point_energy_eV": 0.056, "harmonic_wavenumbers_cm⁻¹": "904", "atoms_Å": "La 0.000 0.000 0.000; O -1.836 -0.151 -0.225"}}, {"species": "LaO⁻", "spin": "singlet", "spins_relaxed": ["singlet", "triplet"], "starts_relaxed": {"by DFT": 5}, "in_ωB97X-D3(BJ)": {"parts": [{"part": "La", "count": 1, "Hirshfeld_charge_e": -0.34}, {"part": "O", "count": 1, "distances_Å": {"La–O": 1.938}, "Hirshfeld_charge_e": -0.66}], "zero_point_energy_eV": 0.048, "harmonic_wavenumbers_cm⁻¹": "773", "atoms_Å": "La 0.000 0.000 0.000; O -1.918 -0.072 -0.265"}}], "notes_on_the_results": {"doubts": ["ωB97M-V is 0.45 eV from CCSD(T) for e⁻ + LaO → La⁺ + O⁻ + e⁻ (and over 0.35 eV for 1 more threshold), so the main value is unsure.", "The spin–orbit shift, which is only rough for a transition metal's ions, is 0.13 eV for e⁻ + LaO → La + O⁻ (and over 0.1 eV for 2 more thresholds).", "In the reference determinant of CCSD(T), La is a mixture of spins (⟨S²⟩ is 1.19, against 0.75 for a pure doublet), which makes CCSD(T) and B2GP-PLYP-D3(BJ) less sure.", "In ωB97M-V the relaxed LaO⁻ is 0.06 eV higher than at the neutral's structure, so it isn't that method's lowest form."]}, "run_times": ["search over shapes, conformers and spins, with the learned potential OrbMol-v2 (2 atoms): 10 s on 4 vCPUs (AMD EPYC).", "ωB97X-D3(BJ) relaxations of a neutral species, with its vibrations, and its single points in four functionals and with spin–orbit coupling, and its ions at that structure, its Hartree–Fock orbitals and its dipole in small fields, in PySCF, 3 runs (1 to 2 atoms): 36 to 129 s each on 4 vCPUs (AMD EPYC).", "CCSD(T) in a quadruple-zeta basis, in PySCF, 9 runs (1 to 2 atoms): 5 to 118 s each on 4 vCPUs (AMD EPYC).", "ωB97X-D3(BJ) relaxations of a cation, with its vibrations, and its single points in four functionals and with spin–orbit coupling, in PySCF, 3 runs (1 to 2 atoms): 7 to 90 s each on 4 vCPUs (AMD EPYC, Intel Xeon).", "ωB97X-D3(BJ) relaxations of an anion, with its vibrations, and its single points in four functionals and with spin–orbit coupling, in PySCF, 3 runs (1 to 2 atoms): 10 to 139 s each on 4 vCPUs (AMD EPYC)."]}